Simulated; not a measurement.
{"molecule": "Ga(OiPr)", "what": "How isopropoxogallium ionises, takes up an electron and breaks into ions, in the gas", "formula": "C3H7GaO", "ligands": {"OiPr": "isopropoxo"}, "about": "Each species is calculated as one molecule in vacuum, in its lowest form found. Molecules are chosen to fill series, and some have never been made.", "series": ["The ions of M(OiPr), in the gas", "The ions of GaX, in the gas", "The ions of GaHₙ(OiPr), in the gas", "The ions of GaMeₙ(OiPr), in the gas", "The ions of GaClₙ(OiPr), in the gas", "The ions of Ga(OiPr)ₙ, in the gas", "Ions by the loss of OiPr from M(OiPr), in the gas", "Ions by the loss of X from GaX, in the gas", "Ions by the loss of OiPr from GaHₙ(OiPr), in the gas", "Ions by the loss of OiPr from GaMeₙ(OiPr), in the gas", "Ions by the loss of OiPr from GaClₙ(OiPr), in the gas", "Ions by the loss of OiPr from Ga(OiPr)ₙ, in the gas"], "method": {"program": "PySCF 2.15.1, with density fitting. Our own code converges most of its orbitals, by direct minimisation, moves the atoms, and does some of its sums in a faster order.", "structures": "Relaxed in ωB97X-D3(BJ) and def2-TZVP (def2-SVP on C and H past 12 atoms), with core potentials beyond Kr, and with diffuse s and p functions for an anion. Differences of its forces gave the harmonic vibrations. Hirshfeld's charges and spins rest on spherical, spin-restricted Hartree–Fock atoms in their ground configurations, with fractional fillings.", "search": "A neutral's shapes, conformers and spins were searched with the learned potential OrbMol-v2, and then with DFT. Each ion was relaxed in its likely spins, first in def2-SVP, from the neutral's structure, from forms that the potential proposed and, with up to 8 atoms, from stretched and bent ones. It's the lowest form that any start reached, even if its bonds changed. Other isomers weren't searched for, and may lie lower.", "energies": "Differences of single points on those structures, with all electrons and scalar relativity (X2C), in x2c-TZVPPall with diffuse s, p and d functions (on H, x2c-TZVPall with a diffuse s). Each electronic state is the lowest found in ωB97X-D3(BJ), and the other methods start from it. Open shells are unrestricted, and so is a singlet where that was found to lower it. The main method is ωB97M-V, whose VV10 term is added after convergence, and B2GP-PLYP is a double hybrid. Each species has the spin that is lowest in ωB97M-V, unless all three other functionals put another lower. PBE0, and r²SCAN more so, tend to spread a hole or an extra electron too widely, which makes such ions too stable. An anion counts only if it holds its electron, in ωB97M-V and at its own structure, since the energy of one that doesn't depends on the basis.", "CCSD(T)": "On BHandHLYP's determinant of the same state, in x2c-QZVPPall with diffuse s to f functions (on H, x2c-TZVPPall with diffuse s and p). The empty orbitals are cut to the natural ones with fillings over about 10⁻⁴, and MP2 adds the rest. The valence is correlated, with the outer core of groups 1 to 12 and the filled d shell of groups 13 and 14. It isn't extrapolated to a complete basis.", "shared_terms": "Every method's value includes the same spin–orbit shift, from two-component X2C with Boettger's screening, in a split-valence basis, with 30% exact and 70% non-collinear Slater exchange, whose spin part is scaled where a transition metal's spin would otherwise change. In tests that scaling itself lowered a state by up to 0.14 eV (2% of an ionisation energy), and which states had it isn't recorded. The shift can also miss much of a degenerate level's lowering, which matters most in small radicals of heavy metals. Adiabatic values and thresholds are for 0 K, with the same unscaled zero-point energies. Vertical ones have none. An affinity is positive where the anion lies below the neutral.", "neutrals_whose_search_was_refined_in_PBE0-D3(BJ)_in_dft": ["Ga(OiPr)", "OiPr"]}, "checks_against_measurements": ["On 58 measured vertical ionisation energies of main-group molecules (all closed-shell, and mostly halides, hydrides and organics), ωB97M-V is off by a mean of 0.14 eV (1.3%), which passes the limit of 3% that was set beforehand, as do its trends. It had no case like this one, so this counts as unchecked.", "On 34 measured adiabatic ionisation energies of main-group molecules (mostly small hydrides, halides and alkyls, and none of Ga, In, Sn or Zn), ωB97M-V is off by a mean of 0.16 eV (1.6%), which passes the limit of 3% that was set beforehand, as do its trends. It had no case like this one, so this counts as unchecked.", "On 16 measured thresholds of dissociative ionisation (of halomethanes, three hydrides and three carbonyls), ωB97M-V is off by a mean of 0.25 eV (2.1%), which passes the limit of 3% that was set beforehand, as do its trends. It had no case like this one, so this counts as unchecked.", "Vertical affinities and the other thresholds have no check of their own."], "check_of_the_search": "120 of these molecules, of up to 25 atoms, were drawn at random and calculated again from other starts, with twice the search. Of 63 main-group ones, 59 kept their ionisation energies and adiabatic affinity within 0.05 eV (about 0.5% of an ionisation energy), and in 1 a value changed by over 0.2 eV or only one search found the ion. Of 57 with a transition metal, 54 kept their ionisation energies and adiabatic affinity within 0.05 eV (about 0.5% of an ionisation energy), and in none a value changed by over 0.2 eV or only one search found the ion.", "check_in_a_second_code": "Psi4 1.11 repeated ωB97M-V's single points for 56 small molecules drawn at random, from its own first guess and with no search for the electronic state. Of 99 adiabatic ionisation energies and affinities, 88 agree within 0.02 eV (about 0.2% of an ionisation energy, or 1% of an affinity), and 9 differ by over 0.1 eV. In 8 of those Psi4's total energies are the higher, as they would be if it stopped in a higher state. The median difference is 0.3 meV. ", "doubts": ["One determinant may give only part of the spin–orbit lowering of the free Ga⁻, so thresholds that produce it may be too high."], "ionisation": {"vertical_ionisation_energy": {"eV": {"ωB97M-V": 9.1, "PBE0-D3(BJ)": 8.87, "r²SCAN-D4": 8.81, "B2GP-PLYP-D3(BJ)": 9.14, "CCSD(T)": 9.22}, "agreement": "They agree on its sign, and span 0.41 eV (5% of ωB97M-V's).", "of_which_eV": {"spin–orbit": 0.0}}, "adiabatic_ionisation_energy": {"eV": {"ωB97M-V": 8.85, "PBE0-D3(BJ)": 8.65, "r²SCAN-D4": 8.61, "B2GP-PLYP-D3(BJ)": 8.87, "CCSD(T)": 8.97}, "agreement": "They agree on its sign, and span 0.36 eV (4% of ωB97M-V's).", "of_which_eV": {"zero-point": -0.04, "spin–orbit": 0.0}}, "the_ion's_relaxation_from_the_neutral's_structure_in_ωB97M-V_eV": -0.21, "the_orbital_that_is_emptied_in_ωB97M-V": {"percent_on": {"O 2p": 43, "Ga 4s": 28, "Ga 4p": 12, "C 2p": 7, "H 1s": 7}, "rms_radius_Å": 1.9, "without_that_electron_it_is_a": "doublet"}}, "attachment": {"notes": ["At the neutral's structure, Ga(OiPr)⁻ isn't bound in these calculations, so no vertical affinity is given.", "The lowest form found of Ga(OiPr)⁻ doesn't hold its electron in ωB97M-V."]}, "breaking": {"a_threshold_is": "The least energy that an electron has to bring, for two parts at rest in their lowest forms. An ion can appear later than that, since no barrier or rate of breaking is calculated, and attachment happens only at the molecule's resonances, which aren't calculated either. A negative threshold means that the step gives out energy. To break a bond into neutrals or an ion pair, an electron usually has to excite the molecule first, which can take several eV more than the energy given. Only the breaks that are listed were calculated, and another, such as one within a ligand or the loss of H2 or HX, may need less.", "breaks": [{"parts": [{"species": "Ga", "name": "gallium atom", "spins": {"Ga": "doublet", "Ga⁺": "singlet", "Ga⁻": "triplet"}, "in_ωB97M-V_eV": {"adiabatic ionisation energy": 5.92, "adiabatic electron affinity": 0.18}}, {"species": "OiPr", "name": "isopropoxyl radical", "spins": {"OiPr": "doublet", "OiPr⁺": "singlet", "OiPr⁻": "singlet"}, "in_ωB97M-V_eV": {"adiabatic ionisation energy, to OiPr⁺ (rearranged)": 5.56, "adiabatic electron affinity": 1.72}, "notes": ["OiPr⁺ has 1 stretched or broken C–H bond (1.89 Å) and 1 new O–H contact at a bonding distance (0.98 Å).", "In the search's def2-SVP, the lowest form with the neutral's bonds is a triplet 4.2 eV higher, which may not be a minimum."]}], "thresholds": [{"bond dissociation energy at 0 K": "Ga(OiPr) → Ga + OiPr", "eV": {"ωB97M-V": 4.1, "PBE0-D3(BJ)": 3.98, "r²SCAN-D4": 4.03, "B2GP-PLYP-D3(BJ)": 4.25, "CCSD(T)": 4.24}, "agreement": "They agree on its sign, and span 0.27 eV (7% of ωB97M-V's).", "of_which_eV": {"zero-point": -0.07, "spin–orbit": -0.07}}, {"dissociative ionisation": "e⁻ + Ga(OiPr) → Ga⁺ + OiPr + 2 e⁻", "eV": {"ωB97M-V": 10.01, "PBE0-D3(BJ)": 10.02, "r²SCAN-D4": 10.19, "B2GP-PLYP-D3(BJ)": 10.2, "CCSD(T)": 10.21}, "agreement": "They agree on its sign, and span 0.20 eV (2% of ωB97M-V's).", "of_which_eV": {"zero-point": -0.07, "spin–orbit": 0.0}, "dissociation_energy_of_Ga(OiPr)⁺_into_these_in_ωB97M-V_eV": 1.16}, {"dissociative ionisation": "e⁻ + Ga(OiPr) → Ga + OiPr⁺ (rearranged) + 2 e⁻", "eV": {"ωB97M-V": 9.66, "PBE0-D3(BJ)": 9.64, "r²SCAN-D4": 9.71, "B2GP-PLYP-D3(BJ)": 9.85, "CCSD(T)": 9.9}, "agreement": "They agree on its sign, and span 0.26 eV (3% of ωB97M-V's).", "of_which_eV": {"zero-point": -0.02, "spin–orbit": -0.07}, "dissociation_energy_of_Ga(OiPr)⁺_into_these_in_ωB97M-V_eV": 0.81}, {"dissociative attachment": "e⁻ + Ga(OiPr) → Ga⁻ + OiPr", "eV": {"ωB97M-V": 3.92, "PBE0-D3(BJ)": 3.65, "r²SCAN-D4": 3.61, "B2GP-PLYP-D3(BJ)": 4.08, "CCSD(T)": 3.98}, "agreement": "They agree on its sign, and span 0.47 eV (12% of ωB97M-V's).", "of_which_eV": {"zero-point": -0.07, "spin–orbit": -0.02}}, {"dissociative attachment": "e⁻ + Ga(OiPr) → Ga + OiPr⁻", "eV": {"ωB97M-V": 2.37, "PBE0-D3(BJ)": 2.36, "r²SCAN-D4": 2.35, "B2GP-PLYP-D3(BJ)": 2.48, "CCSD(T)": 2.41}, "agreement": "They agree on its sign, and span 0.13 eV (5% of ωB97M-V's).", "of_which_eV": {"zero-point": -0.12, "spin–orbit": -0.07}}, {"ion pair": "e⁻ + Ga(OiPr) → Ga⁺ + OiPr⁻ + e⁻", "eV": {"ωB97M-V": 8.29, "PBE0-D3(BJ)": 8.39, "r²SCAN-D4": 8.52, "B2GP-PLYP-D3(BJ)": 8.42, "CCSD(T)": 8.38}, "agreement": "They agree on its sign, and span 0.23 eV (3% of ωB97M-V's).", "of_which_eV": {"zero-point": -0.12, "spin–orbit": 0.0}}]}], "notes": ["In ωB97M-V the lowest dissociative ionisation here is e⁻ + Ga(OiPr) → Ga + OiPr⁺ (rearranged) + 2 e⁻, at 9.66 eV. It's the lowest in the other methods too.", "Of the thresholds given, the lowest whose ion keeps its own bonds is e⁻ + Ga(OiPr) → Ga⁺ + OiPr + 2 e⁻, at 10.01 eV.", "In ωB97M-V the lowest dissociative attachment here is e⁻ + Ga(OiPr) → Ga + OiPr⁻, at 2.37 eV. It's the lowest in the other methods too."]}, "structures": [{"species": "Ga(OiPr)", "spin": "singlet", "in_ωB97X-D3(BJ)": {"parts": [{"part": "Ga", "count": 1, "Hirshfeld_charge_e": 0.28}, {"part": "OiPr", "count": 1, "distances_Å": {"Ga–O": 1.798}, "Hirshfeld_charge_e": -0.28}], "zero_point_energy_eV": 2.662, "atoms_Å": "Ga 0.000 0.000 0.000; C 1.996 -3.121 -0.255; C 0.966 -2.767 0.811; C 1.630 -2.332 2.113; O 0.101 -1.763 0.337; H 2.640 -2.258 -0.455; H 2.627 -3.954 0.068; H 1.496 -3.401 -1.185; H 0.354 -3.657 1.013; H 0.873 -2.061 2.853; H 2.270 -1.461 1.935; H 2.250 -3.132 2.527"}}, {"species": "Ga(OiPr)⁺", "spin": "doublet", "⟨S²⟩_in_ωB97M-V": 0.76, "starts_relaxed": {"by the learned potential": 14, "by DFT": 3}, "in_ωB97X-D3(BJ)": {"parts": [{"part": "Ga", "count": 1, "Hirshfeld_charge_e": 0.81, "Hirshfeld_spin": 0.48}, {"part": "OiPr", "count": 1, "distances_Å": {"Ga–O": 1.828}, "Hirshfeld_charge_e": 0.19, "Hirshfeld_spin": 0.52}], "zero_point_energy_eV": 2.625, "atoms_Å": "Ga 0.000 0.000 0.000; C 1.467 -2.871 -0.250; C 0.485 -2.596 0.874; C 1.121 -2.122 2.166; O -0.536 -1.689 0.446; H 2.056 -1.962 -0.454; H 2.171 -3.654 0.033; H 0.951 -3.173 -1.162; H -0.118 -3.502 1.068; H 0.365 -1.907 2.923; H 1.708 -1.210 1.975; H 1.810 -2.871 2.559"}}], "run_times": ["ωB97X-D3(BJ) relaxations of a neutral species, with its vibrations, and its single points in four functionals and with spin–orbit coupling, and its ions at that structure, its Hartree–Fock orbitals and its dipole in small fields, in PySCF, 3 runs (1 to 12 atoms): 36 to 770 s each on 4 vCPUs (AMD EPYC, Intel Xeon).", "CCSD(T) in a quadruple-zeta basis, in PySCF, 3 runs (12 atoms): 301 to 1,147 s each on 16 vCPUs (AMD EPYC).", "search over the ions' shapes, conformers and spins, with the learned potential OrbMol-v2, 2 runs (11 to 12 atoms): 26 to 86 s each on 4 vCPUs (AMD EPYC).", "ωB97X-D3(BJ) relaxations of a cation, with its vibrations, and its single points in four functionals and with spin–orbit coupling, in PySCF, 3 runs (1 to 12 atoms): 10 to 1,135 s each on 4 vCPUs (AMD EPYC).", "ωB97X-D3(BJ) relaxations of an anion, in PySCF (12 atoms): 1,653 s on 4 vCPUs (AMD EPYC).", "CCSD(T) in a quadruple-zeta basis, in PySCF, 3 runs (1 atoms): 9 to 18 s each on 4 vCPUs (AMD EPYC).", "ωB97X-D3(BJ) relaxations of an anion, with its vibrations, and its single points in four functionals and with spin–orbit coupling, in PySCF, 2 runs (1 to 11 atoms): 19 to 451 s each on 4 vCPUs (AMD EPYC).", "CCSD(T) in a quadruple-zeta basis, in PySCF, 3 runs (11 atoms): 56 to 615 s each on 8 vCPUs (AMD EPYC)."]}